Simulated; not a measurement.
{"formula": "Sn2Se3S", "space_group": "P-1", "property": "surface energy and band edges", "of": {"face": "(-1 1 1)", "termination": "2 Se, with 2 Sn at 0.53 Å beneath it as cut"}, "method": {"name": "r²SCAN+rVV10 on a slab, with HSE06 for the band edges that are marked so", "program": "dft", "known_error": "In our tests on ten faces, ionisation energies were on average 0.4 eV off in HSE06 and 0.8 in r²SCAN, and up to 1.1 and 1.7 too low (MgO), and seven faces' affinities 0.3 and 0.4 eV off on average, and up to 0.9 and 1.2; the surface energy is untested."}, "notes": ["Layers, chains or molecules can stay where the learned potential left them, with forces under the limit, so the outer atoms' moves are unsure.", "The cut breaks 2.7 Sn–S (2.59 Å) and 2.7 Sn–Se (2.70 Å) bonds per nm², for the two new faces together.", "The slab is bare and stoichiometric. A learned potential (PET-OMat) chose its cut and starting positions, from which r²SCAN+rVV10 relaxed it, with its middle held. A reconstruction may have been missed.", "The values leave out spin–orbit coupling."], "caution": "The crystal's structure or ground state is in some doubt; see the notes after the results.", "values": {"surface_energy_J_per_m2": 0.36, "ionisation_energy_eV": 6.27, "electron_affinity_eV": 5.56, "ionisation_energy_hse06_eV": 6.49, "electron_affinity_hse06_eV": 5.38, "gap_at_face_eV": 0.71, "tensile_surface_stress_averaged_over_directions_N_per_m": 0.5, "outer_atoms_move_out_from_slab_middle_A": {"Se": -0.1}}, "structure": {"cell": {"a": 6.661, "b": 7.566, "c": 7.566, "alpha": 60.01, "beta": 73.25, "gamma": 89.72}, "sites": [["Sn", "2i", 0.0006, 0.0001, 0.2527], ["Sn", "2i", 0.001, 0.502, 0.7486], ["Se", "2i", 0.251, 0.8739, 0.9988], ["Se", "2i", 0.2525, 0.3744, 0.4983], ["Se", "2i", 0.2526, 0.3753, 0.9988], ["S", "2i", 0.2273, 0.8705, 0.5073]], "relaxed_in": "r²SCAN+rVV10", "starting_structure": "a calculated one from the Open Quantum Materials Database", "slab": {"atoms": 60, "thickness_A": 20.8, "surface_cell": {"a": 7.57, "b": 10.1, "gamma": 79.2}}}, "ground_state": {"method": "r²SCAN+rVV10", "program": "dft", "energy_above_hull_meV_per_atom": 10, "magnetic_order": "none"}, "notes_on_the_results": {"notes": ["Another cut of this face gives 0.35 J/m².", "The remaining notes are on the crystal's structure and ground state.", "At its size, the gap in r²SCAN+rVV10 is typically 20 to 40% too narrow, by our tests, and can be under half the real one."]}, "run_times": {"this_property": ["The learned potential PET-OMat, first guess at the structure, which DFT may not use (12 atoms): 14 s on 4 vCPUs (AMD EPYC).", "The learned potential PET-OMat, screening and relaxations of candidate slabs, 3 runs (at most 128 atoms): from 55 s (1 face) to 3.7 min (14 faces) on 16 vCPUs (AMD EPYC), summing to 6.0 min.", "r²SCAN+rVV10 relaxation in a fixed cell, 10 runs (cell with vacuum): from 19 s (24 atoms, 9 k-points, 4 steps) to 87 s (60 atoms, 6 k-points, 6 steps) on 16 vCPUs (AMD EPYC), summing to 9.3 min.", "r²SCAN+rVV10 single point, 18 runs: from 10 s (12 atoms, 96 k-points) to 74 s (60 atoms, 12 k-points, cell with vacuum) on 16 vCPUs (AMD EPYC), summing to 9.5 min.", "r²SCAN+rVV10 single point with band energies, 6 runs: from 8 s (12 atoms, 64 k-points, bands at 1 k-point) to 2.0 min (60 atoms, 12 k-points, bands at 17 k-points, cell with vacuum) on 16 vCPUs (AMD EPYC), summing to 8.5 min.", "r²SCAN+rVV10 single point with band energies (12 atoms, 48 k-points, bands at 1 k-point): 16 s on 4 vCPUs (AMD EPYC).", "HSE06 single point with band energies (12 atoms, 48 k-points, bands at 4 k-points): 35 s on 32 vCPUs (AMD EPYC).", "HSE06 single point, 5 runs (cell with vacuum): from 82 s (24 atoms, 9 k-points) to 3.4 min (36 atoms, 6 k-points) on 16 vCPUs (AMD EPYC), summing to 12 min.", "Together these used 12 vCPU-hours.", "These runs were for 5 cuts of its faces together."]}}